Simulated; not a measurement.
{"material": "amorphous Dy₀.₆Hf₀.₄O₁.₇ on GaN", "family": "amorphous insulators on GaN and silicon carbide", "design": {"channel": "GaN", "host": "Dy", "guest": "Hf", "share": 0.4, "nitrogen": 0}, "what": "one periodic stack of amorphous Dy₀.₆Hf₀.₄O₁.₇ and GaN(0001), with two interfaces", "formula": "Dy24Ga120Hf16H18N120O77", "method": "Quenched from the melt with the learned potential PET-MAD, and partly relaxed in r²SCAN (our DFT code) with the channel's inner planes held. The barriers use this stack's line-up, HSE06 edges for the channel, and dielectric-dependent PBE0 edges for the vibrating glass. The channel is two mirrored halves, whose backs are capped with hydrogen and face each other across a gap.", "check_against_measurements": {"summary": "Barriers for holes were compared with 18 photoemission values from three groups, mostly of simple oxides on GaN. A change of insulator within one group's values was 0.63 eV off, against 1.03 eV for predicting no change, but among the metal oxides alone it was hardly better than predicting no change. Barriers for electrons failed the same check (1.6 eV off, no better than no change), and oxynitrides, the interface's own dipole and the other properties are unchecked.", "properties": {"barrier for holes": {"bar": "missed, with an error in a change of 0.63 eV, where 0.5 was allowed and predicting no change gives 1.03", "least_change_taken_as_resolved": "0.65 eV"}}, "failed": {"barrier for electrons": "an error in a change of 1.63 eV, against a bar of 0.50 and 1.60 for predicting no change"}}, "known_limit": "Against 12 measured cases on GaN and SiC, ten of this method's conduction edges were within about 0.8 eV, as often high as low. MgO's was about 3 eV too low, and that of an oxide of Al and Ti 1.5 eV too high. So a change in the barrier for electrons between insulators was no better than predicting none. Where our DFT code holds a lanthanide's 4f shell in the core, it uses pslibrary's PAW files with an added f projector. That projector was set by agreement with VASP, so a repeat in VASP isn't wholly independent.", "caveats": ["The learned potential treated Dy as Y. DFT has Dy with its 4f shell in the core, so the edges leave out any 4f levels.", "By our own rule, a cell is partly crystallised if its cations' strongest Bragg peak is over half a perfect crystal's. Glassy ones have 0.15 to 0.4 of it, and some lie between.", "The hybrid's gaps of these glasses can miss those of real films by about 2 eV either way. Silica's is 9.9 eV against a measured 8.9 (Afanas'ev and Stesmans, 2000), and MgO's barriers on GaN are 2.3 eV for holes and 0.1 for electrons, against a measured 1.2 and 2.8 (Supardan and colleagues, 2019)."], "quench_ps": 13.8, "partly_crystallised": false, "strongest_bragg_peak_of_the_cations": 0.385, "barriers_ev": {"electrons": 1.719, "holes": 1.188}, "r2scan_gap_at_one_k_point_ev": 2.404, "largest_force_left_ev_angstrom": 0.179, "structure_from_learned_potential": {"lattice_angstrom": [[9.567, 5.524, 0.0], [-9.567, 5.524, 0.0], [0.0, 0.0, 45.945]], "sites_fractional": [["Ga", 0.0075, 0.4998, 0.6149], ["Ga", 0.1672, 0.8305, 0.6106], ["Ga", 0.0036, 0.9967, 0.61], ["Ga", 0.1756, 0.3389, 0.6111], ["Ga", 0.3412, 0.6757, 0.6099], ["Ga", 0.3349, 0.1654, 0.6113], ["Ga", 0.5038, 0.507, 0.6102], ["Ga", 0.6706, 0.8408, 0.6118], ["Ga", 0.5027, 0.9994, 0.6113], ["Ga", 0.6687, 0.3335, 0.6045], ["Ga", 0.8302, 0.6686, 0.6112], ["Ga", 0.8414, 0.1687, 0.6104], ["N", 0.1658, 0.6642, 0.5972], ["N", 0.3352, 0.9992, 0.5971], ["N", 0.1701, 0.1686, 0.5973], ["N", 0.3367, 0.5043, 0.5963], ["N", 0.5071, 0.8399, 0.5956], ["N", 0.502, 0.3353, 0.5969], ["N", 0.6689, 0.6724, 0.5964], ["N", 0.8395, 0.0023, 0.5964], ["N", 0.6717, 0.1679, 0.597], ["N", 0.8387, 0.5018, 0.5992], ["N", 0.0003, 0.8297, 0.5962], ["N", 0.0066, 0.3373, 0.5975], ["Ga", 0.1662, 0.666, 0.5547], ["Ga", 0.3336, 0.9996, 0.5545], ["Ga", 0.1667, 0.167, 0.5545], ["Ga", 0.3334, 0.5006, 0.5541], ["Ga", 0.5012, 0.8341, 0.5539], ["Ga", 0.4986, 0.3335, 0.5536], ["Ga", 0.667, 0.6682, 0.5543], ["Ga", 0.8338, 0.9996, 0.5542], ["Ga", 0.667, 0.1648, 0.5537], ["Ga", 0.8366, 0.5023, 0.5544], ["Ga", 0.0003, 0.833, 0.5541], ["Ga", 0.0014, 0.3346, 0.5548], ["N", 0.0, 0.5, 0.5402], ["N", 0.1667, 0.8333, 0.5402], ["N", 0.0, 0.0, 0.5402], ["N", 0.1667, 0.3333, 0.5402], ["N", 0.3333, 0.6667, 0.5402], ["N", 0.3333, 0.1667, 0.5402], ["N", 0.5, 0.5, 0.5402], ["N", 0.6667, 0.8333, 0.5402], ["N", 0.5, 0.0, 0.5402], ["N", 0.6667, 0.3333, 0.5402], ["N", 0.8333, 0.6667, 0.5402], ["N", 0.8333, 0.1667, 0.5402], ["Ga", 0.0, 0.5, 0.4976], ["Ga", 0.1667, 0.8333, 0.4976], ["Ga", 0.0, 0.0, 0.4976], ["Ga", 0.1667, 0.3333, 0.4976], ["Ga", 0.3333, 0.6667, 0.4976], ["Ga", 0.3333, 0.1667, 0.4976], ["Ga", 0.5, 0.5, 0.4976], ["Ga", 0.6667, 0.8333, 0.4976], ["Ga", 0.5, 0.0, 0.4976], ["Ga", 0.6667, 0.3333, 0.4976], ["Ga", 0.8333, 0.6667, 0.4976], ["Ga", 0.8333, 0.1667, 0.4976], ["N", 0.1667, 0.6667, 0.4837], ["N", 0.3333, 1.0, 0.4837], ["N", 0.1667, 0.1667, 0.4837], ["N", 0.3333, 0.5, 0.4837], ["N", 0.5, 0.8333, 0.4837], ["N", 0.5, 0.3333, 0.4837], ["N", 0.6667, 0.6667, 0.4837], ["N", 0.8333, 1.0, 0.4837], ["N", 0.6667, 0.1667, 0.4837], ["N", 0.8333, 0.5, 0.4837], ["N", 0.0, 0.8333, 0.4837], ["N", 1.0, 0.3333, 0.4837], ["Ga", 0.1667, 0.6667, 0.4411], ["Ga", 0.3333, 1.0, 0.4411], ["Ga", 0.1667, 0.1667, 0.4411], ["Ga", 0.3333, 0.5, 0.4411], ["Ga", 0.5, 0.8333, 0.4411], ["Ga", 0.5, 0.3333, 0.4411], ["Ga", 0.6667, 0.6667, 0.4411], ["Ga", 0.8333, 1.0, 0.4411], ["Ga", 0.6667, 0.1667, 0.4411], ["Ga", 0.8333, 0.5, 0.4411], ["Ga", 0.0, 0.8333, 0.4411], ["Ga", 1.0, 0.3333, 0.4411], ["N", 0.0, 0.5, 0.4272], ["N", 0.1667, 0.8333, 0.4272], ["N", 0.0, 0.0, 0.4272], ["N", 0.1667, 0.3333, 0.4272], ["N", 0.3333, 0.6667, 0.4272], ["N", 0.3333, 0.1667, 0.4272], ["N", 0.5, 0.5, 0.4272], ["N", 0.6667, 0.8333, 0.4272], ["N", 0.5, 0.0, 0.4272], ["N", 0.6667, 0.3333, 0.4272], ["N", 0.8333, 0.6667, 0.4272], ["N", 0.8333, 0.1667, 0.4272], ["Ga", 0.0, 0.5, 0.3846], ["Ga", 0.1667, 0.8333, 0.3846], ["Ga", 0.0, 0.0, 0.3846], ["Ga", 0.1667, 0.3333, 0.3846], ["Ga", 0.3333, 0.6667, 0.3846], ["Ga", 0.3333, 0.1667, 0.3846], ["Ga", 0.5, 0.5, 0.3846], ["Ga", 0.6667, 0.8333, 0.3846], ["Ga", 0.5, 0.0, 0.3846], ["Ga", 0.6667, 0.3333, 0.3846], ["Ga", 0.8333, 0.6667, 0.3846], ["Ga", 0.8333, 0.1667, 0.3846], ["N", 0.1667, 0.6667, 0.3706], ["N", 0.3333, 1.0, 0.3706], ["N", 0.1667, 0.1667, 0.3706], ["N", 0.3333, 0.5, 0.3706], ["N", 0.5, 0.8333, 0.3706], ["N", 0.5, 0.3333, 0.3706], ["N", 0.6667, 0.6667, 0.3706], ["N", 0.8333, 1.0, 0.3706], ["N", 0.6667, 0.1667, 0.3706], ["N", 0.8333, 0.5, 0.3706], ["N", 0.0, 0.8333, 0.3706], ["N", 1.0, 0.3333, 0.3706], ["H", 0.3333, 1.0, 0.3484], ["H", 0.1667, 0.1667, 0.3484], ["H", 0.3333, 0.5, 0.3484], ["H", 0.5, 0.8333, 0.3484], ["H", 0.6667, 0.6667, 0.3484], ["H", 0.6667, 0.1667, 0.3484], ["H", 0.8333, 0.5, 0.3484], ["H", 0.0, 0.8333, 0.3484], ["H", 1.0, 0.3333, 0.3484], ["Ga", 0.9966, 0.5115, 0.9995], ["Ga", 0.1697, 0.8363, 0.998], ["Ga", 0.003, 0.9979, 0.0087], ["Ga", 0.1652, 0.3353, 0.001], ["Ga", 0.3323, 0.6632, 0.9992], ["Ga", 0.3384, 0.1687, 0.9982], ["Ga", 0.5013, 0.4958, 0.0005], ["Ga", 0.6567, 0.827, 0.001], ["Ga", 0.4996, 0.9984, 0.9981], ["Ga", 0.6689, 0.3301, 0.9992], ["Ga", 0.8321, 0.6795, 0.9998], ["Ga", 0.8316, 0.1653, 0.9982], ["N", 0.1687, 0.67, 0.0131], ["N", 0.3347, 0.001, 0.0131], ["N", 0.1696, 0.1682, 0.0138], ["N", 0.3346, 0.4988, 0.0144], ["N", 0.4947, 0.8325, 0.0144], ["N", 0.5021, 0.3302, 0.0144], ["N", 0.6625, 0.666, 0.0148], ["N", 0.8332, 0.9979, 0.0131], ["N", 0.6667, 0.1617, 0.0136], ["N", 0.8284, 0.5068, 0.0132], ["N", 0.0058, 0.8332, 0.0159], ["N", 0.9948, 0.3371, 0.0127], ["Ga", 0.1674, 0.6674, 0.0559], ["Ga", 0.3338, 0.0001, 0.0556], ["Ga", 0.17, 0.1692, 0.0572], ["Ga", 0.3344, 0.5009, 0.0565], ["Ga", 0.4984, 0.8335, 0.0564], ["Ga", 0.5006, 0.3327, 0.0563], ["Ga", 0.666, 0.6661, 0.0568], ["Ga", 0.8313, 0.0001, 0.0571], ["Ga", 0.666, 0.1657, 0.056], ["Ga", 0.8323, 0.5005, 0.0559], ["Ga", 0.0011, 0.8308, 0.0579], ["Ga", 0.9986, 0.3341, 0.0558], ["N", 0.0, 0.5, 0.0705], ["N", 0.1667, 0.8333, 0.0705], ["N", 0.0, 0.0, 0.0705], ["N", 0.1667, 0.3333, 0.0705], ["N", 0.3333, 0.6667, 0.0705], ["N", 0.3333, 0.1667, 0.0705], ["N", 0.5, 0.5, 0.0705], ["N", 0.6667, 0.8333, 0.0705], ["N", 0.5, 0.0, 0.0705], ["N", 0.6667, 0.3333, 0.0705], ["N", 0.8333, 0.6667, 0.0705], ["N", 0.8333, 0.1667, 0.0705], ["Ga", 0.0, 0.5, 0.1131], ["Ga", 0.1667, 0.8333, 0.1131], ["Ga", 0.0, 0.0, 0.1131], ["Ga", 0.1667, 0.3333, 0.1131], ["Ga", 0.3333, 0.6667, 0.1131], ["Ga", 0.3333, 0.1667, 0.1131], ["Ga", 0.5, 0.5, 0.1131], ["Ga", 0.6667, 0.8333, 0.1131], ["Ga", 0.5, 0.0, 0.1131], ["Ga", 0.6667, 0.3333, 0.1131], ["Ga", 0.8333, 0.6667, 0.1131], ["Ga", 0.8333, 0.1667, 0.1131], ["N", 0.1667, 0.6667, 0.127], ["N", 0.3333, 1.0, 0.127], ["N", 0.1667, 0.1667, 0.127], ["N", 0.3333, 0.5, 0.127], ["N", 0.5, 0.8333, 0.127], ["N", 0.5, 0.3333, 0.127], ["N", 0.6667, 0.6667, 0.127], ["N", 0.8333, 1.0, 0.127], ["N", 0.6667, 0.1667, 0.127], ["N", 0.8333, 0.5, 0.127], ["N", 0.0, 0.8333, 0.127], ["N", 1.0, 0.3333, 0.127], ["Ga", 0.1667, 0.6667, 0.1696], ["Ga", 0.3333, 1.0, 0.1696], ["Ga", 0.1667, 0.1667, 0.1696], ["Ga", 0.3333, 0.5, 0.1696], ["Ga", 0.5, 0.8333, 0.1696], ["Ga", 0.5, 0.3333, 0.1696], ["Ga", 0.6667, 0.6667, 0.1696], ["Ga", 0.8333, 1.0, 0.1696], ["Ga", 0.6667, 0.1667, 0.1696], ["Ga", 0.8333, 0.5, 0.1696], ["Ga", 0.0, 0.8333, 0.1696], ["Ga", 1.0, 0.3333, 0.1696], ["N", 0.0, 0.5, 0.1835], ["N", 0.1667, 0.8333, 0.1835], ["N", 0.0, 0.0, 0.1835], ["N", 0.1667, 0.3333, 0.1835], ["N", 0.3333, 0.6667, 0.1835], ["N", 0.3333, 0.1667, 0.1835], ["N", 0.5, 0.5, 0.1835], ["N", 0.6667, 0.8333, 0.1835], ["N", 0.5, 0.0, 0.1835], ["N", 0.6667, 0.3333, 0.1835], ["N", 0.8333, 0.6667, 0.1835], ["N", 0.8333, 0.1667, 0.1835], ["Ga", 0.0, 0.5, 0.2261], ["Ga", 0.1667, 0.8333, 0.2261], ["Ga", 0.0, 0.0, 0.2261], ["Ga", 0.1667, 0.3333, 0.2261], ["Ga", 0.3333, 0.6667, 0.2261], ["Ga", 0.3333, 0.1667, 0.2261], ["Ga", 0.5, 0.5, 0.2261], ["Ga", 0.6667, 0.8333, 0.2261], ["Ga", 0.5, 0.0, 0.2261], ["Ga", 0.6667, 0.3333, 0.2261], ["Ga", 0.8333, 0.6667, 0.2261], ["Ga", 0.8333, 0.1667, 0.2261], ["N", 0.1667, 0.6667, 0.24], ["N", 0.3333, 1.0, 0.24], ["N", 0.1667, 0.1667, 0.24], ["N", 0.3333, 0.5, 0.24], ["N", 0.5, 0.8333, 0.24], ["N", 0.5, 0.3333, 0.24], ["N", 0.6667, 0.6667, 0.24], ["N", 0.8333, 1.0, 0.24], ["N", 0.6667, 0.1667, 0.24], ["N", 0.8333, 0.5, 0.24], ["N", 0.0, 0.8333, 0.24], ["N", 1.0, 0.3333, 0.24], ["H", 0.3333, 1.0, 0.2622], ["H", 0.1667, 0.1667, 0.2622], ["H", 0.3333, 0.5, 0.2622], ["H", 0.5, 0.8333, 0.2622], ["H", 0.6667, 0.6667, 0.2622], ["H", 0.6667, 0.1667, 0.2622], ["H", 0.8333, 0.5, 0.2622], ["H", 0.0, 0.8333, 0.2622], ["H", 1.0, 0.3333, 0.2622], ["O", 0.1443, 0.7164, 0.8255], ["Dy", 0.2264, 0.8189, 0.8686], ["Hf", 0.4843, 0.8004, 0.932], ["O", 0.364, 0.0181, 0.8406], ["Hf", 0.5606, 0.3594, 0.9337], ["O", 0.0522, 0.1473, 0.9056], ["O", 0.5106, 0.4741, 0.9612], ["Dy", 0.0823, 0.3189, 0.8714], ["O", 0.6756, 0.8656, 0.6513], ["O", 0.3902, 0.1757, 0.71], ["O", 0.2027, 0.0106, 0.7837], ["O", 0.7135, 0.0004, 0.8201], ["Dy", 0.8029, 0.5811, 0.7437], ["O", 0.1652, 0.8563, 0.958], ["Hf", 0.2541, 0.0953, 0.8219], ["O", 0.8037, 0.3788, 0.7353], ["O", 0.7189, 0.9763, 0.7631], ["Dy", 0.0074, 0.4908, 0.805], ["O", 0.1441, 0.2106, 0.8225], ["O", 0.3538, 0.7085, 0.6483], ["O", 0.9604, 0.2906, 0.7772], ["O", 0.1595, 0.3376, 0.9619], ["Dy", 0.844, 0.9492, 0.9412], ["Hf", 0.0345, 0.9895, 0.883], ["O", 0.4873, 0.981, 0.9571], ["O", 0.6838, 0.6915, 0.7521], ["Hf", 0.9053, 0.4077, 0.6931], ["Dy", 0.2469, 0.5526, 0.6768], ["O", 0.1779, 0.2414, 0.7091], ["O", 0.5162, 0.544, 0.802], ["O", 0.3672, 0.8617, 0.908], ["Dy", 0.3338, 0.4648, 0.9324], ["O", 0.5906, 0.0939, 0.7262], ["O", 0.0844, 0.9361, 0.8425], ["O", 0.888, 0.8425, 0.9056], ["O", 0.6419, 0.8669, 0.7119], ["Hf", 0.595, 0.2907, 0.7182], ["O", 0.6054, 0.4724, 0.7055], ["O", 0.9416, 0.6163, 0.7012], ["O", 0.8672, 0.8588, 0.7007], ["O", 0.02, 0.4848, 0.6559], ["Dy", 0.0015, 0.369, 0.9402], ["O", 0.703, 0.4776, 0.8529], ["O", 0.4568, 0.946, 0.7807], ["O", 0.627, 0.0705, 0.8663], ["O", 0.9565, 0.4056, 0.8478], ["O", 0.5058, 0.517, 0.6495], ["Dy", 0.63, 0.778, 0.802], ["Dy", 0.9571, 0.6947, 0.9323], ["O", 0.1947, 0.3462, 0.6525], ["Dy", 0.022, 0.1571, 0.6732], ["O", 0.5009, 0.1723, 0.9132], ["O", 0.0043, 0.0906, 0.7519], ["Dy", 0.9315, 0.0884, 0.8043], ["Dy", 0.4711, 0.5162, 0.7473], ["O", 0.4425, 0.3892, 0.9046], ["O", 0.7489, 0.4983, 0.914], ["O", 0.8591, 0.8735, 0.7937], ["Hf", 0.0831, 0.3066, 0.7403], ["Hf", 0.8487, 0.4666, 0.8777], ["O", 0.3583, 0.1711, 0.9585], ["Dy", 0.3374, 0.9921, 0.6763], ["Dy", 0.3832, 0.3455, 0.6791], ["O", 0.0133, 0.6509, 0.8873], ["Dy", 0.6317, 0.4119, 0.8076], ["O", 0.1499, 0.9157, 0.7055], ["Dy", 0.7366, 0.187, 0.7641], ["Dy", 0.6806, 0.0448, 0.6788], ["O", 0.4101, 0.2878, 0.8188], ["Dy", 0.5349, 0.5486, 0.8714], ["Hf", 0.83, 0.89, 0.7429], ["O", 0.8547, 0.3131, 0.9023], ["O", 0.991, 0.5418, 0.9599], ["Hf", 0.5467, 0.0386, 0.8263], ["O", 0.8169, 0.6791, 0.6512], ["O", 0.441, 0.7087, 0.7667], ["O", 0.4086, 0.5462, 0.7034], ["O", 0.8398, 0.1498, 0.9576], ["O", 0.5154, 0.0209, 0.6511], ["O", 0.7055, 0.2889, 0.682], ["Dy", 0.1924, 0.076, 0.7387], ["O", 0.1575, 0.4502, 0.9071], ["O", 0.6425, 0.8374, 0.9616], ["Hf", 0.9843, 0.8086, 0.6743], ["O", 0.2596, 0.3557, 0.7642], ["O", 0.3439, 0.1682, 0.651], ["O", 0.2243, 0.5317, 0.8034], ["O", 0.8574, 0.1695, 0.6501], ["O", 0.5825, 0.3815, 0.7581], ["O", 0.8611, 0.77, 0.9641], ["Hf", 0.3101, 0.4096, 0.812], ["Hf", 0.7153, 0.9487, 0.8654], ["O", 0.9712, 0.8048, 0.75], ["O", 0.9181, 0.0608, 0.8567], ["O", 0.0142, 0.9827, 0.6504], ["O", 0.6584, 0.2243, 0.8043], ["O", 0.1897, 0.9609, 0.8994], ["O", 0.4833, 0.6589, 0.9061], ["O", 0.3514, 0.8258, 0.7118], ["O", 0.348, 0.6534, 0.9592], ["O", 0.6772, 0.3032, 0.9599], ["O", 0.1548, 0.8312, 0.651], ["Dy", 0.6359, 0.6938, 0.6797], ["O", 0.8544, 0.5626, 0.7909], ["Hf", 0.5109, 0.8834, 0.7406], ["Hf", 0.3298, 0.0051, 0.9328], ["Dy", 0.1371, 0.7239, 0.7271], ["O", 0.1044, 0.4901, 0.7184], ["O", 0.6583, 0.7598, 0.8501], ["O", 0.1385, 0.6964, 0.7718], ["Hf", 0.3109, 0.7434, 0.7977], ["Dy", 0.0136, 0.7941, 0.7976], ["O", 0.4423, 0.8178, 0.8314], ["Dy", 0.6723, 0.1413, 0.9229], ["O", 0.3151, 0.4484, 0.854], ["O", 0.6882, 0.9508, 0.9102], ["O", 0.9153, 0.2254, 0.7078]]}, "structure_after_r2scan": {"lattice_angstrom": [[9.567, 5.524, 0.0], [-9.567, 5.524, 0.0], [0.0, 0.0, 45.945]], "sites_fractional": [["Ga", 0.0027, 0.497, 0.6148], ["Ga", 0.1618, 0.8279, 0.6106], ["Ga", 0.0007, 0.9956, 0.609], ["Ga", 0.1701, 0.334, 0.6112], ["Ga", 0.3365, 0.6729, 0.6104], ["Ga", 0.331, 0.1622, 0.6113], ["Ga", 0.4983, 0.5038, 0.6105], ["Ga", 0.6669, 0.8378, 0.6126], ["Ga", 0.499, 0.9973, 0.611], ["Ga", 0.6654, 0.3318, 0.6053], ["Ga", 0.8261, 0.6676, 0.6126], ["Ga", 0.8373, 0.1662, 0.6106], ["N", 0.1619, 0.6623, 0.5973], ["N", 0.331, 0.9962, 0.597], ["N", 0.1677, 0.1667, 0.5967], ["N", 0.3316, 0.5014, 0.5964], ["N", 0.5032, 0.8367, 0.5959], ["N", 0.4988, 0.3332, 0.5971], ["N", 0.6649, 0.6694, 0.5969], ["N", 0.835, 0.9995, 0.5964], ["N", 0.6684, 0.1664, 0.5969], ["N", 0.835, 0.5011, 0.5997], ["N", 0.9953, 0.8265, 0.5962], ["N", 0.0025, 0.3347, 0.5975], ["Ga", 0.1659, 0.6658, 0.5549], ["Ga", 0.3329, 0.9991, 0.5546], ["Ga", 0.1667, 0.1672, 0.5543], ["Ga", 0.3326, 0.5003, 0.5543], ["Ga", 0.5008, 0.8335, 0.5542], ["Ga", 0.4983, 0.3334, 0.5539], ["Ga", 0.6668, 0.668, 0.5547], ["Ga", 0.8329, 0.9991, 0.5544], ["Ga", 0.6668, 0.165, 0.5538], ["Ga", 0.8361, 0.5025, 0.5548], ["Ga", 0.9994, 0.8322, 0.5542], ["Ga", 0.001, 0.3342, 0.5549], ["N", 0.0, 0.5, 0.5402], ["N", 0.1667, 0.8333, 0.5402], ["N", 0.0, 0.0, 0.5402], ["N", 0.1667, 0.3333, 0.5402], ["N", 0.3333, 0.6667, 0.5402], ["N", 0.3333, 0.1667, 0.5402], ["N", 0.5, 0.5, 0.5402], ["N", 0.6667, 0.8333, 0.5402], ["N", 0.5, 0.0, 0.5402], ["N", 0.6667, 0.3333, 0.5402], ["N", 0.8333, 0.6667, 0.5402], ["N", 0.8333, 0.1667, 0.5402], ["Ga", 0.0, 0.5, 0.4976], ["Ga", 0.1667, 0.8333, 0.4976], ["Ga", 0.0, 0.0, 0.4976], ["Ga", 0.1667, 0.3333, 0.4976], ["Ga", 0.3333, 0.6667, 0.4976], ["Ga", 0.3333, 0.1667, 0.4976], ["Ga", 0.5, 0.5, 0.4976], ["Ga", 0.6667, 0.8333, 0.4976], ["Ga", 0.5, 0.0, 0.4976], ["Ga", 0.6667, 0.3333, 0.4976], ["Ga", 0.8333, 0.6667, 0.4976], ["Ga", 0.8333, 0.1667, 0.4976], ["N", 0.1667, 0.6667, 0.4837], ["N", 0.3333, 1.0, 0.4837], ["N", 0.1667, 0.1667, 0.4837], ["N", 0.3333, 0.5, 0.4837], ["N", 0.5, 0.8333, 0.4837], ["N", 0.5, 0.3333, 0.4837], ["N", 0.6667, 0.6667, 0.4837], ["N", 0.8333, 1.0, 0.4837], ["N", 0.6667, 0.1667, 0.4837], ["N", 0.8333, 0.5, 0.4837], ["N", 0.0, 0.8333, 0.4837], ["N", 1.0, 0.3333, 0.4837], ["Ga", 0.1667, 0.6667, 0.4411], ["Ga", 0.3333, 1.0, 0.4411], ["Ga", 0.1667, 0.1667, 0.4411], ["Ga", 0.3333, 0.5, 0.4411], ["Ga", 0.5, 0.8333, 0.4411], ["Ga", 0.5, 0.3333, 0.4411], ["Ga", 0.6667, 0.6667, 0.4411], ["Ga", 0.8333, 1.0, 0.4411], ["Ga", 0.6667, 0.1667, 0.4411], ["Ga", 0.8333, 0.5, 0.4411], ["Ga", 0.0, 0.8333, 0.4411], ["Ga", 1.0, 0.3333, 0.4411], ["N", 0.0, 0.5, 0.4272], ["N", 0.1667, 0.8333, 0.4272], ["N", 0.0, 0.0, 0.4272], ["N", 0.1667, 0.3333, 0.4272], ["N", 0.3333, 0.6667, 0.4272], ["N", 0.3333, 0.1667, 0.4272], ["N", 0.5, 0.5, 0.4272], ["N", 0.6667, 0.8333, 0.4272], ["N", 0.5, 0.0, 0.4272], ["N", 0.6667, 0.3333, 0.4272], ["N", 0.8333, 0.6667, 0.4272], ["N", 0.8333, 0.1667, 0.4272], ["Ga", 0.0, 0.5, 0.3846], ["Ga", 0.1667, 0.8333, 0.3846], ["Ga", 0.0, 0.0, 0.3846], ["Ga", 0.1667, 0.3333, 0.3846], ["Ga", 0.3333, 0.6667, 0.3846], ["Ga", 0.3333, 0.1667, 0.3846], ["Ga", 0.5, 0.5, 0.3846], ["Ga", 0.6667, 0.8333, 0.3846], ["Ga", 0.5, 0.0, 0.3846], ["Ga", 0.6667, 0.3333, 0.3846], ["Ga", 0.8333, 0.6667, 0.3846], ["Ga", 0.8333, 0.1667, 0.3846], ["N", 0.1667, 0.6667, 0.3706], ["N", 0.3333, 1.0, 0.3706], ["N", 0.1667, 0.1667, 0.3706], ["N", 0.3333, 0.5, 0.3706], ["N", 0.5, 0.8333, 0.3706], ["N", 0.5, 0.3333, 0.3706], ["N", 0.6667, 0.6667, 0.3706], ["N", 0.8333, 1.0, 0.3706], ["N", 0.6667, 0.1667, 0.3706], ["N", 0.8333, 0.5, 0.3706], ["N", 0.0, 0.8333, 0.3706], ["N", 1.0, 0.3333, 0.3706], ["H", 0.3333, 1.0, 0.3484], ["H", 0.1667, 0.1667, 0.3484], ["H", 0.3333, 0.5, 0.3484], ["H", 0.5, 0.8333, 0.3484], ["H", 0.6667, 0.6667, 0.3484], ["H", 0.6667, 0.1667, 0.3484], ["H", 0.8333, 0.5, 0.3484], ["H", 0.0, 0.8333, 0.3484], ["H", 1.0, 0.3333, 0.3484], ["Ga", 0.9967, 0.5126, 0.9992], ["Ga", 0.1699, 0.8369, 0.9981], ["Ga", 0.0023, 0.996, 0.0079], ["Ga", 0.1641, 0.3348, 0.0004], ["Ga", 0.3321, 0.6628, 0.9991], ["Ga", 0.338, 0.1688, 0.9981], ["Ga", 0.5009, 0.4956, 0.0002], ["Ga", 0.656, 0.8267, 0.0008], ["Ga", 0.4987, 0.9981, 0.9978], ["Ga", 0.6687, 0.3302, 0.9988], ["Ga", 0.8326, 0.6802, 0.9997], ["Ga", 0.8319, 0.1655, 0.9979], ["N", 0.169, 0.6704, 0.0131], ["N", 0.335, 0.0015, 0.013], ["N", 0.1687, 0.1676, 0.0135], ["N", 0.3341, 0.4982, 0.0141], ["N", 0.4941, 0.8324, 0.0142], ["N", 0.5023, 0.3303, 0.0141], ["N", 0.6625, 0.666, 0.0146], ["N", 0.8327, 0.9976, 0.0129], ["N", 0.6665, 0.1619, 0.0132], ["N", 0.8282, 0.5067, 0.013], ["N", 0.006, 0.8324, 0.016], ["N", 0.9945, 0.3378, 0.0126], ["Ga", 0.1675, 0.6675, 0.0557], ["Ga", 0.3339, 0.0001, 0.0555], ["Ga", 0.1697, 0.169, 0.0569], ["Ga", 0.3343, 0.5007, 0.0562], ["Ga", 0.4982, 0.8335, 0.0562], ["Ga", 0.5007, 0.3328, 0.0561], ["Ga", 0.666, 0.666, 0.0566], ["Ga", 0.8314, 0.0001, 0.0568], ["Ga", 0.6659, 0.1656, 0.0557], ["Ga", 0.832, 0.5005, 0.0557], ["Ga", 0.0012, 0.831, 0.0578], ["Ga", 0.9986, 0.3343, 0.0556], ["N", 0.0, 0.5, 0.0705], ["N", 0.1667, 0.8333, 0.0705], ["N", 0.0, 0.0, 0.0705], ["N", 0.1667, 0.3333, 0.0705], ["N", 0.3333, 0.6667, 0.0705], ["N", 0.3333, 0.1667, 0.0705], ["N", 0.5, 0.5, 0.0705], ["N", 0.6667, 0.8333, 0.0705], ["N", 0.5, 0.0, 0.0705], ["N", 0.6667, 0.3333, 0.0705], ["N", 0.8333, 0.6667, 0.0705], ["N", 0.8333, 0.1667, 0.0705], ["Ga", 0.0, 0.5, 0.1131], ["Ga", 0.1667, 0.8333, 0.1131], ["Ga", 0.0, 0.0, 0.1131], ["Ga", 0.1667, 0.3333, 0.1131], ["Ga", 0.3333, 0.6667, 0.1131], ["Ga", 0.3333, 0.1667, 0.1131], ["Ga", 0.5, 0.5, 0.1131], ["Ga", 0.6667, 0.8333, 0.1131], ["Ga", 0.5, 0.0, 0.1131], ["Ga", 0.6667, 0.3333, 0.1131], ["Ga", 0.8333, 0.6667, 0.1131], ["Ga", 0.8333, 0.1667, 0.1131], ["N", 0.1667, 0.6667, 0.127], ["N", 0.3333, 1.0, 0.127], ["N", 0.1667, 0.1667, 0.127], ["N", 0.3333, 0.5, 0.127], ["N", 0.5, 0.8333, 0.127], ["N", 0.5, 0.3333, 0.127], ["N", 0.6667, 0.6667, 0.127], ["N", 0.8333, 1.0, 0.127], ["N", 0.6667, 0.1667, 0.127], ["N", 0.8333, 0.5, 0.127], ["N", 0.0, 0.8333, 0.127], ["N", 1.0, 0.3333, 0.127], ["Ga", 0.1667, 0.6667, 0.1696], ["Ga", 0.3333, 1.0, 0.1696], ["Ga", 0.1667, 0.1667, 0.1696], ["Ga", 0.3333, 0.5, 0.1696], ["Ga", 0.5, 0.8333, 0.1696], ["Ga", 0.5, 0.3333, 0.1696], ["Ga", 0.6667, 0.6667, 0.1696], ["Ga", 0.8333, 1.0, 0.1696], ["Ga", 0.6667, 0.1667, 0.1696], ["Ga", 0.8333, 0.5, 0.1696], ["Ga", 0.0, 0.8333, 0.1696], ["Ga", 1.0, 0.3333, 0.1696], ["N", 0.0, 0.5, 0.1835], ["N", 0.1667, 0.8333, 0.1835], ["N", 0.0, 0.0, 0.1835], ["N", 0.1667, 0.3333, 0.1835], ["N", 0.3333, 0.6667, 0.1835], ["N", 0.3333, 0.1667, 0.1835], ["N", 0.5, 0.5, 0.1835], ["N", 0.6667, 0.8333, 0.1835], ["N", 0.5, 0.0, 0.1835], ["N", 0.6667, 0.3333, 0.1835], ["N", 0.8333, 0.6667, 0.1835], ["N", 0.8333, 0.1667, 0.1835], ["Ga", 0.0, 0.5, 0.2261], ["Ga", 0.1667, 0.8333, 0.2261], ["Ga", 0.0, 0.0, 0.2261], ["Ga", 0.1667, 0.3333, 0.2261], ["Ga", 0.3333, 0.6667, 0.2261], ["Ga", 0.3333, 0.1667, 0.2261], ["Ga", 0.5, 0.5, 0.2261], ["Ga", 0.6667, 0.8333, 0.2261], ["Ga", 0.5, 0.0, 0.2261], ["Ga", 0.6667, 0.3333, 0.2261], ["Ga", 0.8333, 0.6667, 0.2261], ["Ga", 0.8333, 0.1667, 0.2261], ["N", 0.1667, 0.6667, 0.24], ["N", 0.3333, 1.0, 0.24], ["N", 0.1667, 0.1667, 0.24], ["N", 0.3333, 0.5, 0.24], ["N", 0.5, 0.8333, 0.24], ["N", 0.5, 0.3333, 0.24], ["N", 0.6667, 0.6667, 0.24], ["N", 0.8333, 1.0, 0.24], ["N", 0.6667, 0.1667, 0.24], ["N", 0.8333, 0.5, 0.24], ["N", 0.0, 0.8333, 0.24], ["N", 1.0, 0.3333, 0.24], ["H", 0.3333, 1.0, 0.2622], ["H", 0.1667, 0.1667, 0.2622], ["H", 0.3333, 0.5, 0.2622], ["H", 0.5, 0.8333, 0.2622], ["H", 0.6667, 0.6667, 0.2622], ["H", 0.6667, 0.1667, 0.2622], ["H", 0.8333, 0.5, 0.2622], ["H", 0.0, 0.8333, 0.2622], ["H", 1.0, 0.3333, 0.2622], ["O", 0.1328, 0.7201, 0.8244], ["Dy", 0.2237, 0.8198, 0.8677], ["Hf", 0.4783, 0.7983, 0.9318], ["O", 0.3517, 0.0235, 0.8403], ["Hf", 0.5586, 0.3619, 0.9333], ["O", 0.0663, 0.1617, 0.9023], ["O", 0.5079, 0.4747, 0.9609], ["Dy", 0.0874, 0.3278, 0.8698], ["O", 0.6667, 0.8553, 0.6522], ["O", 0.3739, 0.1605, 0.7105], ["O", 0.1896, 0.0105, 0.7828], ["O", 0.7028, 0.0055, 0.8201], ["Dy", 0.7996, 0.5781, 0.7434], ["O", 0.1641, 0.8581, 0.9581], ["Hf", 0.2429, 0.0995, 0.8205], ["O", 0.7909, 0.3711, 0.7352], ["O", 0.7077, 0.9716, 0.7633], ["Dy", 0.9971, 0.4895, 0.8048], ["O", 0.1364, 0.2177, 0.8222], ["O", 0.3396, 0.6985, 0.649], ["O", 0.9475, 0.2881, 0.778], ["O", 0.153, 0.3348, 0.9615], ["Dy", 0.8357, 0.9463, 0.9413], ["Hf", 0.0325, 0.9939, 0.882], ["O", 0.484, 0.9813, 0.9568], ["O", 0.6792, 0.6848, 0.7396], ["Hf", 0.8911, 0.399, 0.6932], ["Dy", 0.2314, 0.5327, 0.6756], ["O", 0.1665, 0.2356, 0.7099], ["O", 0.5126, 0.5489, 0.7992], ["O", 0.3619, 0.8604, 0.9077], ["Dy", 0.3275, 0.4618, 0.932], ["O", 0.581, 0.0884, 0.7263], ["O", 0.0705, 0.9407, 0.8404], ["O", 0.8888, 0.8492, 0.9055], ["O", 0.6409, 0.8689, 0.7116], ["Hf", 0.5802, 0.2827, 0.7186], ["O", 0.5793, 0.4507, 0.7027], ["O", 0.9289, 0.6101, 0.7015], ["O", 0.9142, 0.9274, 0.7014], ["O", 0.0077, 0.4767, 0.6557], ["Dy", 0.9972, 0.3711, 0.9394], ["O", 0.6981, 0.4807, 0.8527], ["O", 0.4533, 0.9467, 0.7809], ["O", 0.6152, 0.0716, 0.867], ["O", 0.9542, 0.4112, 0.8482], ["O", 0.4881, 0.508, 0.6496], ["Dy", 0.613, 0.7832, 0.803], ["Dy", 0.96, 0.7004, 0.932], ["O", 0.181, 0.3316, 0.6524], ["Dy", 0.0046, 0.1403, 0.675], ["O", 0.4965, 0.1733, 0.913], ["O", 0.9937, 0.0912, 0.7546], ["Dy", 0.9212, 0.0829, 0.8044], ["Dy", 0.4633, 0.5128, 0.7465], ["O", 0.4382, 0.3881, 0.9043], ["O", 0.7468, 0.5048, 0.9141], ["O", 0.8356, 0.8615, 0.7925], ["Hf", 0.0709, 0.3001, 0.7409], ["Hf", 0.8446, 0.4709, 0.8778], ["O", 0.3551, 0.1706, 0.9584], ["Dy", 0.332, 0.9833, 0.6766], ["Dy", 0.3674, 0.3301, 0.6795], ["O", 0.0108, 0.6538, 0.8869], ["Dy", 0.6242, 0.4158, 0.8071], ["O", 0.1437, 0.8955, 0.7049], ["Dy", 0.7232, 0.1814, 0.7651], ["Dy", 0.6722, 0.0391, 0.6789], ["O", 0.4013, 0.2909, 0.8165], ["Dy", 0.5312, 0.5496, 0.8716], ["Hf", 0.8196, 0.892, 0.7417], ["O", 0.8475, 0.3164, 0.9025], ["O", 0.9894, 0.5443, 0.9597], ["Hf", 0.5349, 0.0428, 0.827], ["O", 0.8091, 0.6806, 0.653], ["O", 0.4331, 0.7077, 0.7664], ["O", 0.3972, 0.5416, 0.703], ["O", 0.8383, 0.1498, 0.9572], ["O", 0.5088, 0.0137, 0.6505], ["O", 0.6924, 0.2808, 0.6821], ["Dy", 0.1605, 0.0498, 0.7367], ["O", 0.1546, 0.4553, 0.9066], ["O", 0.6369, 0.8343, 0.9615], ["Hf", 0.982, 0.8163, 0.6746], ["O", 0.2491, 0.3662, 0.7643], ["O", 0.3376, 0.1595, 0.6509], ["O", 0.216, 0.5369, 0.8046], ["O", 0.8483, 0.1619, 0.6502], ["O", 0.5769, 0.3861, 0.7573], ["O", 0.8637, 0.7764, 0.9644], ["Hf", 0.3056, 0.415, 0.8107], ["Hf", 0.7065, 0.953, 0.8654], ["O", 0.9617, 0.8107, 0.7492], ["O", 0.9077, 0.0596, 0.8564], ["O", 0.0125, 0.9814, 0.6487], ["O", 0.6458, 0.2269, 0.8046], ["O", 0.1846, 0.9594, 0.8986], ["O", 0.4802, 0.6569, 0.9065], ["O", 0.3488, 0.8226, 0.711], ["O", 0.3436, 0.6514, 0.9591], ["O", 0.674, 0.3034, 0.9595], ["O", 0.1443, 0.8281, 0.6508], ["Dy", 0.6138, 0.676, 0.6807], ["O", 0.8467, 0.5642, 0.7904], ["Hf", 0.5047, 0.8813, 0.7401], ["Hf", 0.3261, 0.0055, 0.9321], ["Dy", 0.1336, 0.7076, 0.7254], ["O", 0.0938, 0.4832, 0.7176], ["O", 0.6422, 0.7627, 0.8502], ["O", 0.128, 0.6956, 0.7707], ["Hf", 0.2989, 0.7456, 0.7972], ["Dy", 0.0028, 0.7954, 0.797], ["O", 0.424, 0.8212, 0.8322], ["Dy", 0.6675, 0.1417, 0.9228], ["O", 0.3176, 0.4564, 0.853], ["O", 0.6823, 0.9508, 0.9102], ["O", 0.9018, 0.2193, 0.7082]]}, "definitions": "The barrier for holes is the channel's valence edge less the insulator's, and that for electrons is the insulator's conduction edge less the channel's. By our own rule, the glass's valence edge passes over one filled level for every 20 anions, which in oxides usually puts it 0.2 to 0.7 eV under the highest, and with nitrogen can put it further. Its conduction edge passes over up to as many empty levels that are spread over fewer than ten atoms.", "run_times": ["r²SCAN and HSE06 on the channel's crystal in our DFT code (4 atoms): 11 s on 16 vCPUs (Intel Xeon).", "melt, quench and vibrations of the glass with PET-MAD, 6 runs (100 atoms): 856 to 1,541 s each on 4 vCPUs (AMD EPYC, Intel Xeon).", "r²SCAN relaxation of the glass in our DFT code, 6 runs (100 atoms): 119 to 404 s each on 16 vCPUs (AMD EPYC, Intel Xeon).", "levels of the glass in our DFT code, once with HSE06 and twice with dielectric-dependent PBE0, 6 runs (100 atoms): 365 to 754 s each on 16 vCPUs (AMD EPYC).", "melt and quench of the insulator on the channel with PET-MAD, 10 runs (285 atoms): 618 to 1,987 s each on 16 vCPUs (AMD EPYC, Intel Xeon).", "r²SCAN relaxation of the stack in our DFT code, 10 runs (375 atoms): 428 to 2,221 s each on 16 vCPUs (Intel Xeon)."]}